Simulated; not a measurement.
{"formula": "GaTiSnCl6", "space_group": "C2", "property": "electric field gradients and quadrupole couplings", "method": {"name": "r²SCAN+U+rVV10 (U = 1.4 eV on Ti)", "program": "dft", "known_error": "In our tests on 74 crystals, none a known magnet or with a U, 83 quadrupole couplings lay typically 10% from the measured ones, but small ones can be far off, and in four salts with nearly degenerate d orbitals Fe's Mössbauer splittings were mostly 1.6 to 3 times too large."}, "notes": ["The gradients are for atoms at rest. Vzz is the tensor's principal value of largest size. A coupling is the size of eQVzz/h, for the isotope's tabulated quadrupole moment Q (Stone, IAEA, INDC(NDS)-0833, 2021). A site's number counts its element's sites in the structure's order.", "Spin–orbit coupling is left out, which can move the gradients at and beside Sn. In our tests it moved some heavy elements' by next to nothing, and Bi's in Bi₂Se₃ by over half.", "The gradients are those of the magnetic state, whose order, uneven filling of the orbitals or slight distortion can give a site a gradient or an asymmetry that the structure's symmetry forbids. Where it makes a site's atoms differ, the largest is given. An NQR line leaves out the hyperfine field of that order, which would split it.", "The remaining notes are on the crystal's structure and ground state.", "In our tests on five chlorides and bromides, the gap in r²SCAN with a U was up to 1.5 eV too narrow.", "r²SCAN+U+rVV10 can choose the wrong magnetic order, or give one to a crystal that really has none.", "A U can give moments to a compound with one d electron that really has none, as it does the metal SrVO₃, and VO₂, whose ions really pair.", "With a U, an order of the d orbitals can distort a crystal far more than it really does."], "caution": "Some of these results are doubtful; see the notes after them.", "structure": {"cell": {"a": 7.357, "b": 11.058, "c": 6.077, "beta": 91.56}, "sites": [["Ga", "2a", 0, 0, 0], ["Ti", "2b", 0, 0.3227, 0.5], ["Sn", "2b", 0, 0.6714, 0.5], ["Cl", "4c", 0.1461, 0.4861, 0.7252], ["Cl", "4c", 0.1669, 0.1682, 0.723], ["Cl", "4c", 0.2371, 0.3212, 0.2442]], "relaxed_in": "r²SCAN+U+rVV10 (U = 1.4 eV on Ti)", "starting_structure": "a calculated one from the Alexandria database"}, "values": {"sites": {"Ga": {"Vzz_1e21_V_per_m2": 1.42, "asymmetry": 0.51, "isotope": "69Ga", "quadrupole_coupling_size_MHz": 5.89, "highest_NQR_line_MHz": 3.07}, "Ti": {"Vzz_1e21_V_per_m2": 5.05, "asymmetry": 0.01, "isotope": "49Ti", "quadrupole_coupling_size_MHz": 30.2, "highest_NQR_line_MHz": 6.47}, "Sn": {"Vzz_1e21_V_per_m2": 6.0, "asymmetry": 0.96}, "Cl1": {"Vzz_1e21_V_per_m2": -8.81, "asymmetry": 0.18, "Vzz_axis": "at 88° to its shortest bond (to Ti)", "isotope": "35Cl", "quadrupole_coupling_size_MHz": 17.4, "highest_NQR_line_MHz": 8.75}, "Cl2": {"Vzz_1e21_V_per_m2": -9.73, "asymmetry": 0.13, "Vzz_axis": "at 88° to its shortest bond (to Ti)", "isotope": "35Cl", "quadrupole_coupling_size_MHz": 19.2, "highest_NQR_line_MHz": 9.64}, "Cl3": {"Vzz_1e21_V_per_m2": 5.89, "asymmetry": 0.85, "Vzz_axis": "towards a neighbouring Ti", "isotope": "35Cl", "quadrupole_coupling_size_MHz": 11.6, "highest_NQR_line_MHz": 6.47}}}, "ground_state": {"method": "r²SCAN+U+rVV10", "program": "dft", "energy_above_hull_meV_per_atom": 85, "magnetic_order": "ferromagnetic", "kind_of_order_is_decided_in_this_method": false}, "notes_on_the_results": {"notes": ["By Löwdin's projections, Cl1's p orbital along the axis of Vzz holds 1.92 electrons, and the two across it 1.75 each on average; Cl2's p orbital along the axis of Vzz holds 1.94 electrons, and the two across it 1.75 each on average; Cl3's p orbital along the axis of Vzz holds 1.75 electrons, and the two across it 1.85 each on average. These counts move charge from anions to cations, so they compare only between sites with like neighbours, and to about 0.03 electron. In our tests an imbalance of under 0.2 electron followed the gradient poorly.", "Where the asymmetry is near 1, Vzz's sign and axis say little.", "The remaining notes are on the crystal's structure and ground state.", "The crystal's relaxation began in space group P312 with 9 atoms in the primitive cell, and didn't keep that symmetry.", "The magnetic order is undecided, since the lowest states are too close to rank with confidence.", "The gap depends on the order: in r²SCAN+U+rVV10 and on the same k-points, another state, with opposed spins and no net moment, has a gap that is 0.16 eV wider.", "The electrons with a U may settle in several states, and this is the lowest that a search found in this cell."]}, "run_times": {"this_property": ["r²SCAN+U+rVV10 single point with electric field gradients (9 atoms, 192 k-points, spin-polarised): 48 s on 16 vCPUs (Intel Xeon).", "r²SCAN+U+rVV10 single point (9 atoms, 192 k-points, spin-polarised): 66 s on 16 vCPUs (Intel Xeon).", "Together these used 30 vCPU-minutes."]}}